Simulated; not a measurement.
{"formula": "FeRh5In4", "space_group": "P4/mmm", "property": "orbital make-up of the electronic states", "method": {"name": "r²SCAN, with Löwdin's projections of the states", "program": "our DFT code", "known_error": "In our tests on 61 crystals, our DFT code and VASP agreed within 0.05 eV on a centre and 1 point on a share nine times in ten, but another choice of orbitals often changes a share by 10 to 60% of itself, and typically moves a centre by 0.1 eV, or by 0.3 for an early metal's d and 0.7 for a metal's p."}, "notes": ["Our DFT code projects the states on free atoms' orbitals, made orthogonal by Löwdin's method, and our own script averages over energy, so counts and shares are approximate.", "A shell's centre is the mean energy of the middle 80% of its filled states, over all its element's atoms, and its marks are the means around their 10% and 90% points. Its count includes its share of the bonds, so a formally empty shell has one too.", "Energies are from the Fermi level, and states are counted down to −12 eV, or −17 for In 5s and In 5p. A shell may have gaps between its marks, so its centre is a mean and needn't be a level. Weight in a distant band can pull a mark far out, and the centre too.", "Densities of states are of both spins, and are converged to about 5%, except beside narrow peaks and in dips. Those at the Fermi level are averaged over about 0.1 eV, so beside a steep edge they take in its tail.", "The rest of the states lies in shells that aren't named, such as most elements' outer s, or in no orbital, as between the atoms. Most metals' empty p shells aren't projected on, so their neighbours' counts and shares take in part of that weight.", "These states are calculated without spin–orbit coupling, which would split In 5p.", "The remaining notes are on the crystal's structure and ground state.", "r²SCAN puts the magnetic metals Cr, Fe and Co too low in energy beside many of their compounds, so one that has been made can seem unstable, most of all where that element is among its competing phases.", "r²SCAN can give a metal moments that are too large, or that the real one lacks, and can choose the wrong order."], "structure": {"cell": {"a": 3.105, "c": 16.433}, "sites": [["Fe", "1a", 0, 0, 0], ["Rh", "1d", 0.5, 0.5, 0.5], ["Rh", "2h", 0.5, 0.5, 0.0864], ["Rh", "2h", 0.5, 0.5, 0.2929], ["In", "2g", 0, 0, 0.1909], ["In", "2g", 0, 0, 0.3968]], "relaxed_in": "r²SCAN", "starting_structure": "a calculated one from the Alexandria database"}, "values": {"filled_shells": {"Fe 3d": {"electrons_per_atom": 6.3, "centre_eV": -4.11, "lower_mark_eV": -5.6, "upper_mark_eV": -1.7}, "Rh 4d": {"electrons_per_atom": 8.5, "centre_eV": -2.59, "lower_mark_eV": -4.7, "upper_mark_eV": -1.2}, "In 5s": {"electrons_per_atom": 1.0, "centre_eV": -6.98, "lower_mark_eV": -9.3, "upper_mark_eV": -4.1}, "In 5p": {"electrons_per_atom": 2.0, "centre_eV": -4.2, "lower_mark_eV": -7.8, "upper_mark_eV": -1.4}}, "states_at_the_fermi_level_per_eV_per_atom": 0.35, "mean_states_per_eV_per_atom_in_ranges_from_the_fermi_level": {"−1.5 to 0 eV": 0.64, "−0.3 to 0 eV": 0.33, "0 to 0.3 eV": 0.44, "0 to 1.5 eV": 0.6}, "shares_at_the_fermi_level_percent": {"Rh 4d": 58, "In 5p": 19, "Fe 3d": 12, "In 5s": 2, "the rest": 8}, "states_at_the_fermi_level_per_eV_per_atom_of_its_element": {"Fe 3d": 0.43, "Rh 4d": 0.4, "In 5s": 0.02, "In 5p": 0.17}}, "ground_state": {"method": "r²SCAN", "program": "our DFT code", "energy_above_hull_meV_per_atom": 5, "magnetic_order": "antiferromagnetic"}, "notes_on_the_results": {"notes": ["Within 1.5 eV of the Fermi level the density of states, per eV and atom and averaged over about 0.1 eV, is highest (2.00) at the lower end of that range. Within 1.5 eV of the Fermi level it is lowest (0.27) at −0.60 eV."]}, "run_times": {"this_property": ["Our DFT code, r²SCAN single point with density of states (20 atoms, 363 k-points, 1,323-point k-mesh for the density of states, spin-polarised): 86 s on 16 vCPUs (AMD EPYC)."]}}